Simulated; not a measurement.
{"formula": "TaMn2B4", "space_group": "Immm", "property": "surface energy and work function", "of": {"face": "(0 1 1)", "termination": "half a plane of Ta, with Mn at 0.58 Å beneath it as cut"}, "method": {"name": "r²SCAN on a slab", "program": "dft", "known_error": "In our r²SCAN tests on four faces of Fe and Ni, work functions were 0.25 to 1.0 eV too low, and Fe's mean surface energy matched measurement; other magnets' are untested."}, "notes": ["The slab was started in the crystal's magnetic order, and no other was tried at the face.", "The surface stress is rough: in our test on one face of a metal, it went from 0.8 to 1.9 N/m with the mesh and the thickness.", "The moments are sizes, for each element's outermost atoms, however deep those lie. Each is within a sphere whose radius is about 0.4 of its atom's shortest bond, so a change in that bond at the face changes the value by that alone.", "The cut leaves half of one plane on each side, and a face that ends in a whole plane can have very different values.", "The cut breaks 29.8 Mn–B (2.18 to 2.25 Å), 29.8 Ta–B (2.37 to 2.45 Å), 9.9 Mn–Mn (2.72 Å), 9.9 Ta–Mn (2.86 Å) and 5.0 Ta–Ta (3.16 Å) bonds per nm², for the two new faces together.", "The slab is bare and stoichiometric. A learned potential (PET-OMat) chose its cut and starting positions, from which r²SCAN relaxed it. A reconstruction may have been missed, and no other thickness was tried.", "The values leave out spin–orbit coupling.", "The remaining notes are on the crystal's structure and ground state.", "r²SCAN can give a metal moments that are too large, or that the real one lacks, and can choose the wrong order."], "values": {"surface_energy_J_per_m2": 3.38, "work_function_eV": 4.09, "tensile_surface_stress_averaged_over_directions_N_per_m": 1.1, "outer_atoms_move_out_from_slab_middle_A": {"Ta": -0.11}, "moment_within_spheres_of_topmost_atoms_μB": {"Mn": 3.21}, "their_moment_within_spheres_in_the_crystal_μB": {"Mn": 2.35}}, "structure": {"cell": {"a": 3.022, "b": 3.158, "c": 12.926}, "sites": [["Ta", "2a", 0, 0, 0], ["Mn", "4j", 0.5, 0, 0.1877], ["B", "4i", 0, 0, 0.4289], ["B", "4j", 0.5, 0, 0.3549]], "relaxed_in": "r²SCAN", "starting_structure": "a calculated one from the Materials Project", "slab": {"atoms": 56, "thickness_A": 12.3, "surface_cell": {"a": 3.02, "b": 13.31, "gamma": 90.0}}}, "ground_state": {"method": "r²SCAN", "program": "dft", "energy_above_hull_meV_per_atom": 0, "magnetic_order": "ferromagnetic"}, "notes_on_the_results": {"notes": ["Another cut of this face gives 3.36 J/m², as the mean of its two sides."]}, "run_times": {"this_property": ["The learned potential PET-OMat, first guess at the structure, which DFT may not use (7 atoms): 9 s on 4 vCPUs (Intel Xeon).", "The learned potential PET-OMat, screening and relaxations of candidate slabs, 3 runs (at most 96 atoms): from 20 s (1 face) to 2.0 min (13 faces) on 16 vCPUs (Intel Xeon), summing to 3.1 min.", "r²SCAN relaxation in a fixed cell (35 atoms, 54 k-points, spin-polarised, cell with vacuum, 6 steps): 5 s on one H100 GPU.", "r²SCAN relaxation in a fixed cell (14 atoms, 144 k-points, spin-polarised, cell with vacuum, 5 steps): 56 s on 4 vCPUs (Intel Xeon 6975P-C).", "r²SCAN relaxation in a fixed cell, 2 runs (spin-polarised, cell with vacuum): 1.7 min (56 atoms, 36 k-points, 5 steps) and 2.3 min (28 atoms, 72 k-points, 6 steps) on 16 vCPUs (AMD EPYC).", "r²SCAN single point (35 atoms, 104 k-points, spin-polarised, cell with vacuum): 5 s on one H100 GPU.", "r²SCAN single point, 3 runs (spin-polarised): from 48 s (14 atoms, 324 k-points, cell with vacuum) to 2.6 min (7 atoms, 3,564 k-points) on 4 vCPUs, summing to 6.0 min.", "r²SCAN single point, 4 runs (spin-polarised): from 34 s (7 atoms, 3,168 k-points) to 2.9 min (56 atoms, 90 k-points, cell with vacuum) on 16 vCPUs (AMD EPYC), summing to 6.2 min.", "Together these used 4.0 vCPU-hours and 10 s of an H100.", "These runs were for 4 cuts of its faces together."]}}